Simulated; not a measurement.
{"formula": "K2Na4Be2O5", "space_group": "P4_2/mnm", "property": "Seebeck coefficient against doping and temperature", "of": {"carriers": "electrons"}, "method": {"name": "Boltzmann equation at a constant relaxation time, on r²SCAN's bands with spin–orbit coupling", "program": "The DFT code and BoltzTraP2 26.3.1", "known_error": "In our only tests with gaps over 1 eV in r²SCAN, on three oxides and TiCoSb, whose gaps reach 2.2 eV, it fell short of all 14 measured coefficients, typically by a third. Our checks add no k-points between the lines that a note describes, so a value can occasionally be off by several times what they show, above all where many bands cross near an edge, as in a supercell."}, "notes": ["Each mass is that of one parabolic band with as many electrons and the same conductivity or Seebeck coefficient.", "The values without an axis are for grains of all orientations side by side.", "While one sign of carrier conducts, the coefficient depends on how the relaxation time changes with energy, and not on its length. The second set of values has scattering in proportion to the density of states, which in doped crystals missed measurements by more, nearly always falling short, and sometimes had the wrong sign.", "The highest power factor is sought among the dopings of 10¹⁷ to 10²¹ per cm³ that give the coefficient the carriers' own sign, and leave the Fermi level within 0.5 eV of the gap.", "Doping only moves the Fermi level in the static crystal's bands, which is crude at 10²¹ per cm³. Phonon drag and polarons are left out, and whether the crystal can be so doped or so heated isn't calculated.", "The remaining notes are on the crystal's structure and ground state.", "The gap in r²SCAN is typically 20 to 30% too narrow, by our tests."], "caution": "Some of these results are doubtful; see the notes after them.", "values": {"net_doping_per_cm3": [1e+18, 1e+19, 1e+20, 1e+21], "seebeck_coefficient_microvolt_per_K": {"300 K": [-390, -200, -62, null], "600 K": [-480, -285, -115, null], "900 K": [-534, -337, -156, null]}, "seebeck_coefficient_with_scattering_by_density_of_states_microvolt_per_K": {"300 K": [-345, -160, -39, null], "600 K": [-433, -239, -79, null], "900 K": [-484, -289, -113, null]}, "seebeck_coefficient_by_axis_microvolt_per_K": {"a": {"300 K": [-390, -200, -62, null], "600 K": [-480, -285, -115, null], "900 K": [-534, -338, -156, null]}, "c": {"300 K": [-390, -200, -61, null], "600 K": [-480, -285, -114, null], "900 K": [-534, -337, -155, null]}}, "conductivity_over_relaxation_time_1e18_per_ohm_m_s": {"300 K": [0.062, 0.62, 5.9, null], "600 K": [0.06, 0.6, 5.8, null], "900 K": [0.059, 0.58, 5.7, null]}, "conductivity_over_relaxation_time_by_axis_1e18_per_ohm_m_s": {"a": {"300 K": [0.064, 0.64, 6.1, null], "600 K": [0.063, 0.62, 6.0, null], "900 K": [0.061, 0.61, 5.9, null]}, "c": {"300 K": [0.057, 0.57, 5.4, null], "600 K": [0.055, 0.55, 5.3, null], "900 K": [0.054, 0.54, 5.2, null]}}, "fermi_level_above_the_conduction_band_bottom_eV": {"300 K": [-0.05, 0.02, 0.17, null], "600 K": [-0.16, -0.03, 0.15, null], "900 K": [-0.29, -0.1, 0.13, null]}, "conductivity_mass_in_electron_masses": {"300 K": [0.45, 0.46, 0.48, null], "600 K": [0.47, 0.47, 0.49, null], "900 K": [0.48, 0.48, 0.5, null]}, "seebeck_mass_in_electron_masses": {"300 K": [0.45, 0.45, 0.45, null], "600 K": [0.45, 0.45, 0.46, null], "900 K": [0.46, 0.46, 0.46, null]}, "highest_power_factor_over_relaxation_time_1e10_W_per_m_K2_s": {"300 K": 2.8, "600 K": 7.7, "900 K": 14}, "doping_at_that_power_factor_per_cm3": {"300 K": 3e+19, "600 K": 7e+19, "900 K": 1e+20}, "seebeck_coefficient_at_that_power_factor_microvolt_per_K": {"300 K": -132, "600 K": -134, "900 K": -133}, "gap_of_these_bands_eV": 3.17}, "structure": {"cell": {"a": 5.923, "c": 9.948}, "sites": [["K", "4f", 0.32, 0.32, 0], ["Na", "4d", 0, 0.5, 0.25], ["Na", "4e", 0, 0, 0.2256], ["Be", "4g", 0.1873, 0.8127, 0], ["O", "2a", 0, 0, 0], ["O", "8j", 0.2257, 0.2257, 0.3619]], "relaxed_in": "r²SCAN", "starting_structure": "a calculated one from the Materials Project"}, "ground_state": {"method": "r²SCAN", "program": "dft", "energy_above_hull_meV_per_atom": 0, "magnetic_order": "none"}, "notes_on_the_results": {"notes": ["The bands have a gap of 3.17 eV, against a gap of 3.17 eV without spin–orbit coupling.", "Within 0.3 eV of their bottom, the conduction bands have minima at Γ (one valley).", "The sums count the calculated bands' states within 1.2 eV of the band edges, with BoltzTraP2's limit on the Fermi function's argument (fd._FD_XMAX) set to 60. For the second set, our script finds the mean squared velocity at each energy in bins of 0.005 meV, on up to eight randomly shifted k-meshes.", "BoltzTraP2 interpolated the bands from 387 k-points that symmetry leaves distinct, and misses further points near the edges by about 1 meV. The crystal's lattice planes lie up to 9.9 Å apart, so each k-point near a band edge was put on a line of 16 across the zone, at right angles to those planes. As a check, the sums were repeated with lines of half as many, and with a Fourier series that is smoother from one line to the next, each time with other random shifts. That changes the given tables of Seebeck coefficients and conductivities by 2% or less, with a coefficient's size taken as at least 86 μV/K and at most 500.", "A null Seebeck coefficient at one doping is where the Fermi level would lie over 0.5 eV beyond the gap, which wasn't calculated."]}, "run_times": {"this_property": ["r²SCAN+SOC single point with band energies, 3 runs (26 atoms, 36 k-points): from 24 s (bands at 86 k-points) to 29 s (bands at 24 k-points) on 16 vCPUs, summing to 77 s.", "r²SCAN+SOC single point with band energies, 2 runs (26 atoms, 36 k-points, bands at 151 k-points): 2.6 to 3.0 min each on 16 vCPUs (Intel Xeon).", "BoltzTraP2, band interpolation and Boltzmann transport, 3 runs (26 atoms, 18 bands): from 14 s to 17 s (both of those: 387 irreducible k-points) on 4 vCPUs (AMD EPYC), summing to 46 s.", "BoltzTraP2, band interpolation and search for valleys (26 atoms, 18 bands, 91 irreducible k-points): 2 s on 4 vCPUs (AMD EPYC).", "Together these used 1.9 vCPU-hours."]}}